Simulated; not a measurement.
{"formula": "LaV6Sn6", "space_group": "P6/mmm", "property": "magnetic ground state among collinear orders", "method": {"name": "r²SCAN", "program": "dft", "known_error": "On metals of V to Ni other than oxides and halides in our tests, it told rightly whether a magnet has a net moment or is an antiferromagnet in 82 of 96, made strong magnets' net moments 14% too large on average, and gave moments to 13 of 22 that have no magnetic order. Its competing phases and elements may have used any of our builds. Put on one zero, their energies agreed within 0.13 meV per atom in nine of ten, but about one magnetic run in fifty ended in another state."}, "notes": ["The moments are spins alone, and a site's is that within a sphere whose radius is about 0.4 of its atom's shortest bond.", "A label such as Sn1 counts that element's sites, in the structure's order.", "The values with spin–orbit coupling rest on a further run, with no atom moved and the spins started along c. All the others leave it out.", "r²SCAN puts grey tin, the reference for Sn, about 0.1 eV per atom too far below white tin, the metal (against the real difference in Mehl et al., arXiv:2010.07168). So a metal's formation energy can be about 0.1 eV too high for each Sn atom, as our fit to measured intermetallics also finds, with a wide scatter. That changes its energy above the hull only where elemental Sn is a competing phase.", "Plain r²SCAN's moments in the antiferromagnetic metals that we tested were about right where the measured ones are large, but 1 to 2 μB too high where those are about 2 μB or less. Plain r²SCAN also gives moments, small or large, to many metals that have no magnetic order.", "r²SCAN's large moments on V made several metals' volumes over 5% too large in our tests."], "caution": "Some of these results are doubtful; see the notes after them.", "values": {"magnetic_order": "antiferromagnetic", "kind_of_order_is_decided_in_this_method": true, "net_moment_μB_per_formula_unit": 0.0, "site_moments_μB": {"V": [1.99, -1.99, 1.8, -1.8], "Sn1": [0.04, -0.04]}, "with_spin_orbit": {"sizes_of_spin_moments_μB": {"V": {"from": 1.8, "to": 1.99}}}, "without_it_on_the_same_k_points": {"sizes_of_spin_moments_μB": {"V": {"from": 1.79, "to": 1.99}}}, "list_of_orders": [{"order": "spins opposed in 2/3 of the V–V pairs at 2.85 Å, none at 4.61 Å and 2/3 at 4.93 Å", "energy_meV_per_magnetic_atom": -162}, {"order": "the ground state's order (spins opposed in 2/3 of the V–V pairs at 2.85 Å, none at 4.61 Å and 1/3 at 4.93 Å)", "energy_meV_per_magnetic_atom": -155}, {"order": "spins opposed in 2/3 of the V–V pairs at 2.85 Å, 2/3 at 4.61 Å and 1/3 at 4.93 Å", "energy_meV_per_magnetic_atom": -102}, {"order": "spins opposed in 2/3 of the V–V pairs at 2.85 Å, all at 4.61 Å and 2/3 at 4.93 Å (1.4 to 1.8 μB on V)", "energy_meV_per_magnetic_atom": -100}, {"order": "no moments", "energy_meV_per_magnetic_atom": 0}]}, "structure": {"cell": {"a": 5.693, "c": 9.271}, "sites": [["La", "1a", 0, 0, 0], ["V", "6i", 0.5, 0, 0.2488], ["Sn", "2c", "1/3", "2/3", 0], ["Sn", "2d", "1/3", "2/3", 0.5], ["Sn", "2e", 0, 0, 0.3414]], "relaxed_in": "r²SCAN", "starting_structure": "a guess, made by putting other elements into another crystal's structure, and relaxing or resizing it with learned potentials"}, "ground_state": {"method": "r²SCAN", "program": "dft", "energy_above_hull_meV_per_atom": 24}, "notes_on_the_results": {"notes": ["By their coarse meshes of k-points, the list's energies can be several meV off.", "Spins are opposed in 2/3 of the V–V pairs at 2.85 Å. The spins form (110) layers 1.4 Å apart, two up and two down. Only some starts reach its moments, and DFT often gives such a metal moments that the real one lacks, so this one's may not be real.", "This is the lowest state found from 25 collinear starts. The list's distances and energies, per V, are from rougher runs with fewer k-points, on one structure close to the final one. With the two compared states relaxed and with the full k-points, this state lies 111 meV per V below the state without moments. The order that is lowest in the list ends 8.2 meV per V above this one. The list leaves out further states, from −0.1 up.", "By our own fit to the orders' energies, the couplings compete. So a non-collinear order, which this search leaves out, may be lower.", "In its magnetic order, a distortion strains the crystal by up to 0.2% and shifts atoms by up to 0.08 Å, which is averaged out in the structure that is given."]}}